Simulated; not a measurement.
{"material": "amorphous Al₆₁Mg₁₇B₁₄Ti₈ oxide", "nominal_atomic_percent": {"Al": 24.85, "B": 5.7, "Mg": 6.92, "O": 59.27, "Ti": 3.26}, "how_its_cells_were_made": "The learned potential PET-MAD-S 1.6 cooled 6 melts of about 98 atoms (starting temperature 3300 to 3700 K) at 91 to 100 K/ps, with its pressure corrected to DFT's, to 45% of their starting temperature, and then to 300 K in a few ps. VASP, in r²SCAN+rVV10 without spin, then relaxed each glass's atoms and volume at 0 K. Springs kept the hot anions from pairing. So fast a quench leaves more disorder than a real glass has, and the composition may really crystallise or unmix.", "cell": "Number 1 of 6. One cell's values scatter about the glass's.", "atoms_in_the_cell": {"Al": 24, "B": 6, "Mg": 7, "O": 58, "Ti": 3}, "structure": {"method": "A learned potential's quench, last relaxed in r²SCAN+rVV10 by our DFT code.", "cubic_cell_side_angstrom": 10.336, "positions_angstrom": {"Al": [[9.99, 0.1, 3.31], [9.22, 9.17, 0.53], [9.24, 1.61, 7.1], [4.91, 1.38, 4.01], [2.94, 5.23, 9.93], [1.28, 7.37, 9.71], [2.74, 6.09, 6.94], [9.96, 8.13, 5.17], [3.82, 2.82, 9.18], [9.69, 8.56, 7.84], [7.16, 9.04, 3.85], [7.03, 7.52, 6.7], [0.98, 3.05, 0.02], [6.0, 6.46, 3.28], [6.43, 8.17, 0.86], [1.24, 10.29, 9.11], [0.03, 2.86, 4.66], [4.63, 8.28, 5.11], [6.16, 3.68, 3.15], [3.56, 0.45, 7.02], [5.07, 0.93, 1.35], [5.52, 5.33, 0.43], [2.43, 0.15, 3.97], [1.01, 5.34, 4.54]], "B": [[3.33, 7.99, 3.17], [9.05, 4.67, 2.99], [6.73, 2.56, 5.95], [5.35, 9.38, 7.6], [0.77, 9.94, 6.4], [9.22, 3.47, 8.93]], "Mg": [[6.78, 4.49, 8.42], [8.16, 1.87, 2.27], [2.32, 1.15, 1.35], [2.48, 2.87, 6.17], [9.86, 5.74, 7.33], [8.82, 5.99, 0.22], [4.07, 8.72, 10.05]], "O": [[0.74, 8.46, 6.57], [4.32, 3.25, 3.41], [3.42, 1.13, 5.2], [1.27, 0.15, 2.63], [1.67, 3.53, 4.44], [8.74, 4.35, 7.98], [2.12, 5.61, 3.19], [0.22, 2.51, 6.35], [10.13, 7.04, 8.78], [0.36, 7.05, 4.04], [6.38, 6.03, 7.24], [9.51, 1.73, 3.7], [9.71, 4.53, 4.25], [6.21, 2.05, 2.1], [8.91, 0.04, 1.77], [7.15, 5.15, 10.14], [4.08, 6.91, 6.12], [9.55, 5.58, 2.1], [4.47, 9.9, 8.5], [1.64, 3.03, 1.67], [1.53, 6.0, 0.5], [2.14, 8.92, 9.73], [0.92, 10.26, 5.02], [4.74, 4.4, 9.3], [6.92, 7.81, 2.56], [8.8, 7.49, 6.54], [2.61, 6.47, 8.66], [2.25, 3.71, 9.34], [5.97, 5.17, 2.14], [1.78, 0.12, 7.36], [4.01, 1.71, 0.2], [1.15, 5.71, 6.26], [8.02, 3.81, 2.78], [9.13, 2.13, 8.78], [4.47, 7.28, 3.47], [2.55, 7.95, 2.11], [5.91, 10.2, 3.95], [9.86, 3.98, 10.06], [6.07, 5.17, 4.53], [6.24, 2.47, 4.66], [5.15, 7.1, 0.24], [3.64, 2.05, 7.65], [6.14, 3.51, 6.78], [4.76, 9.57, 6.33], [5.51, 9.67, 0.82], [9.93, 9.6, 9.28], [1.23, 1.34, 10.08], [9.72, 10.24, 6.9], [7.69, 1.75, 6.36], [3.79, 0.75, 2.68], [7.98, 8.04, 0.11], [3.13, 8.86, 4.25], [8.92, 9.19, 4.19], [6.45, 7.85, 5.06], [0.12, 7.99, 1.02], [3.73, 4.82, 1.14], [6.54, 8.79, 7.77], [3.52, 4.53, 6.54]], "Ti": [[2.9, 4.02, 2.58], [5.24, 5.1, 6.14], [0.97, 6.85, 2.14]]}}, "density": {"method": "The volume that VASP's r²SCAN+rVV10 gave after the learned potential's quench.", "known_error": "It was 4% from the measured density (root mean square) in 45 oxide glasses and dense films.", "g_per_cm3": 2.94}, "thermal_conductivity": {"method": "Calculated by the harmonic theory of Allen and Feldman, in r²SCAN+rVV10 without spin, by our plane-wave PAW DFT code. That relaxed the cell's atoms again at its volume, to 0.003 eV/Å, and found its force constants by perturbation theory, at 500 eV and Γ. They were interpolated to 4×4×4 wavevectors, with the long-ranged forces of the Born charges. A mode's diffusivity sums its couplings to the others by the heat flux, and we gave that sum's delta function a Gaussian's standard deviation of 1.5 meV, which is four spacings of the lower half of the modes. The modes have Bose–Einstein statistics, and the structure is frozen at every temperature. Anharmonicity, the long free paths of sound waves, any electrons' heat and a film's interfaces are left out.", "known_error": "It usually reads low, and it failed its check on films. For about 55 bulk oxide glasses at room temperature, it gave a median 0.8 of the measured value, and 0.65 to 1.1 for eight in ten. About a quarter of those were measured as diffusivities, which we multiplied by our own heat capacities. For 19 oxide and nitride films the median was 0.8 too, but that range was 0.5 to 1.6, and it predicted the changes between one laboratory's films no better than assuming none. In–Zn and In–Ga–Zn oxides read 0.45 to 0.75, and no oxide of Hf or Zr could be checked. Other temperatures are nearly unchecked, and the cold values can be much lower still, as Si₃N₄'s was at 100 K.", "at_300_k_w_per_m_k": 1.21, "along_x_y_and_z_at_300_k_w_per_m_k": [1.17, 1.22, 1.24], "by_temperature_w_per_m_k": {"100 K": 0.505, "150 K": 0.772, "200 K": 0.968, "250 K": 1.11, "300 K": 1.21, "400 K": 1.34, "500 K": 1.41, "600 K": 1.46}}, "dielectric_response": {"method": "Perturbation theory in r²SCAN+rVV10 by our DFT code, on a shifted 2×2×2 mesh, with the ions' part from the harmonic modes at Γ. One soft mode can dominate that part in a cell.", "known_error": "These weren't themselves checked against measurements. In 356 oxide cells both constants were a median 2% above those of a method in VASP, whose static constant erred by about 25% against measured oxides. That one was 1.6 to 1.8 times too high for five of nine films with much La or Zr, and only 0.4 to 0.6 of the four highest measured constants, those of Nb₂O₅, SrTa₂O₆, LaLuO₃ and a bismuth borate.", "electronic_dielectric_constant": 2.85, "static_dielectric_constant": 11.4, "mean_born_charges_e": {"Al": 2.76, "B": 2.15, "Mg": 2.06, "O": -1.82, "Ti": 4.11}}, "run_times": ["r²SCAN+rVV10 relaxation, perturbation theory with a field and Allen–Feldman sums in our DFT code (98 atoms): 394 s on 16 vCPUs (AMD EPYC)."]}